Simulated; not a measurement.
{"material": "KSbO₃/Sr₀.₅Ca₀.₅Sn₀.₅Ti₀.₅O₃ on SrTiO₃(001)", "family": "junctions of perovskite oxides", "design": {"substrate": "SrTiO3", "face": "001", "first": "KSbO3", "second": "Sr0.5Ca0.5Sn0.5Ti0.5O3"}, "junction": "KSbO₃/Sr₀.₅Ca₀.₅Sn₀.₅Ti₀.₅O₃ on SrTiO₃(001)", "structure": "perovskite", "substrate": "SrTiO₃", "face": "(001)", "method": {"program": "dft", "version": "0.2.0 for most permittivities and relaxations of superlattices", "settings": "PAW at 520 eV. Each layer is relaxed in r²SCAN as a strained bulk crystal. Its band edges are those of a dielectric-dependent hybrid, which is PBE0 with its share of exact exchange set once to the inverse of the layer's electronic permittivity in r²SCAN. r²SCAN adds the shifts from a finer k-mesh and from spin–orbit coupling. The potentials at the atoms of an r²SCAN superlattice line up the two layers, whose middles are held while the interfaces relax, and the barriers are the mean of its two interfaces'."}, "check_against_measurements": {"summary": "The barrier for holes was compared with five measured junctions (Schafranek et al., 2011; Treske et al., 2015; Baniecki et al., 2017; Kim et al., 2019; Hoffmann et al., 2026), which are too few for a verdict. Two of the five are photoemission values that their authors think 0.3 and 0.4 eV too small, and two more junctions were left out since laboratories disagree. Its mean error was 0.58 eV in a value, more than the measured values' mean size of 0.34 eV, and 0.43 eV in a change between two junctions, which beats predicting no change (0.73 eV) only through one of the five. Two barriers calculated as 1.1 eV were measured as 0.16 and 0.30 eV, and one calculated as −0.54 eV as 0.15 eV. HSE06, which hadn't been chosen beforehand, did better on the same five, with 0.37 eV in a value and 0.16 eV in a change. The barrier for electrons did worse than predicting no change, with a mean error of 1.2 eV on six junctions, whose values were derived from valence offsets and gaps, or from tunnelling fits that their authors call underestimates (Kim et al., 2017 and 2019; Cho et al., 2021). Alloys and the gaps are unchecked.", "properties": {"barrier for holes": {"bar": "missed, with too few cases, an error in a change of 0.43 eV, against a bar of 0.35 and 0.73 for predicting no change, and an error in a value of 0.58 eV, against a bar of 0.17", "least_change_taken_as_resolved": "0.75 eV"}}, "failed": {"barrier for electrons": "an error in a change of 0.83 eV, against a bar of 0.13 and 0.27 for predicting no change"}}, "warnings": "An alloy is one small ordered cell, the interfaces are undoped, and the atoms don't vibrate. Whether a layer could be grown, or would relax its strain, separate or take another structure, is untested. Each bulk layer keeps a centre of inversion, so a ferroelectric is calculated unpolarised. The superlattice's free planes can polarise. In five junctions with a titanate, barring their moves in the plane changed the r²SCAN line-up by up to 0.05 eV. Relaxed in the DFT code's r²SCAN, eleven alloys' lattice constants lay from 0.1% below to 0.8% above the interpolated ones, so an alloy's strains can be out by that much. Two B cations in equal amounts are in rock-salt order, whose gap may be far from a random alloy's. The layers share an AO plane at one interface and a BO₂ plane at the other, and the barriers are the mean of the two. Those planes leave no charge even where the cations' valences differ, so any electron gas is left out.", "definitions": "The barrier for electrons is the second layer's conduction edge less the first's, and that for holes is the first's valence edge less the second's. Of the four methods, the last is the result, and the only one that the check against measurements speaks of. The substrate only sets the lattice in the plane. Strain is positive under tension, against a lattice that in an alloy is interpolated linearly between calculated ones.", "barriers_from_the_first_layer_into_the_second_eV": {"r²SCAN": {"electrons": 3.42, "holes": -0.158}, "HSE06": {"electrons": 3.944, "holes": -0.275}, "dielectric-dependent hybrid": {"electrons": 3.968, "holes": -0.227}, "that hybrid with spin–orbit coupling": {"electrons": 3.964, "holes": -0.221}}, "calculated_alignment": "staggered (type II)", "layers": [{"material": "KSbO₃", "is_an_ordered_model_of_an_alloy": false, "strains_along_the_cell_vectors_in_the_plane_percent": [-1.46, -1.46], "principal_strains_in_the_plane_percent": [-1.46, -1.46], "strain_along_the_growth_percent": 0.57, "mean_bonds_A": {"Sb–O": 1.968}, "mean_B_O_B_angles_degrees": {"in the plane": 174.0, "across the plane": 179.7}, "electronic_permittivity_r2scan": 4.64, "share_of_exact_exchange": 0.216, "orbitals_of_the_edges_r2scan": {"valence": {"O 2p": 1.0}, "conduction": {"O 2s": 0.139, "O 2p": 0.501, "Sb 5s": 0.352, "K 4s": 0.006}}, "gap_eV": {"r²SCAN": 0.292, "HSE06": 1.047, "dielectric-dependent hybrid": 1.437, "that hybrid with spin–orbit coupling": 1.436}, "structure_before_relaxing_A": {"symbols": ["O", "O", "O", "O", "O", "O", "O", "O", "O", "O", "O", "O", "Sb", "Sb", "Sb", "Sb", "K", "K", "K", "K"], "cell": [[5.524, 0.0, 0.0], [0.0, 5.524, 0.0], [0.0, 0.0, 7.999412]], "positions": [[1.2429, 1.5191, -0.199962], [4.0049, 1.2429, 0.199962], [1.5191, 4.2811, -0.199962], [4.2811, 4.0049, 0.199962], [0.276232, 0.0, 1.999853], [2.485768, 2.762, 1.999853], [1.5191, 1.2429, 4.199668], [4.2811, 1.5191, 3.799744], [1.2429, 4.0049, 4.199668], [4.0049, 4.2811, 3.799744], [-0.276232, 0.0, 5.999559], [3.038232, 2.762, 5.999559], [0.0, 0.0, 0.0], [2.762, 2.762, 0.0], [0.0, 0.0, 3.999706], [2.762, 2.762, 3.999706], [2.762, 0.0, 1.999853], [0.0, 2.762, 1.999853], [2.762, 0.0, 5.999559], [0.0, 2.762, 5.999559]]}, "structure_after_relaxing_A": {"symbols": ["O", "O", "O", "O", "O", "O", "O", "O", "O", "O", "O", "O", "Sb", "Sb", "Sb", "Sb", "K", "K", "K", "K"], "cell": [[5.524, 0.0, 0.0], [0.0, 5.524, 0.0], [0.0, -0.00082, 7.974141]], "positions": [[1.308418, 1.452748, 7.970635], [4.070418, 1.308431, 0.003506], [1.453582, 4.214748, 7.970635], [4.215582, 4.070431, 0.003506], [0.004821, -0.000205, 1.993535], [2.757179, 2.761795, 1.993535], [1.453582, 1.308021, 3.990576], [4.215582, 1.453158, 3.983565], [1.308418, 4.070021, 3.990576], [4.070418, 4.215158, 3.983565], [5.519179, -0.000615, 5.980606], [2.766821, 2.761385, 5.980606], [0.0, 0.0, -0.0], [2.762, 2.762, -0.0], [0.0, -0.00041, 3.987071], [2.762, 2.76159, 3.987071], [2.76215, -0.000205, 1.993535], [-0.00015, 2.761795, 1.993535], [2.76185, -0.000615, 5.980606], [0.00015, 2.761385, 5.980606]]}}, {"material": "Sr₀.₅Ca₀.₅Sn₀.₅Ti₀.₅O₃", "is_an_ordered_model_of_an_alloy": true, "strains_along_the_cell_vectors_in_the_plane_percent": [-0.65, -0.65], "principal_strains_in_the_plane_percent": [-0.65, -0.65], "strain_along_the_growth_percent": 0.82, "mean_bonds_A": {"Sn–O": 2.05, "Ti–O": 1.96}, "mean_B_O_B_angles_degrees": {"in the plane": 155.9, "across the plane": 157.9}, "electronic_permittivity_r2scan": 4.55, "share_of_exact_exchange": 0.22, "orbitals_of_the_edges_r2scan": {"valence": {"O 2p": 0.992}, "conduction": {"O 2s": 0.071, "O 2p": 0.076, "Sn 5s": 0.156, "Ti 3d": 0.691}}, "gap_eV": {"r²SCAN": 3.554, "HSE06": 4.717, "dielectric-dependent hybrid": 5.178, "that hybrid with spin–orbit coupling": 5.179}, "structure_before_relaxing_A": {"symbols": ["O", "O", "O", "O", "O", "O", "O", "O", "O", "O", "O", "O", "Sn", "Ti", "Ti", "Sn", "Sr", "Ca", "Sr", "Ca"], "cell": [[5.524, 0.0, 0.0], [0.0, 5.524, 0.0], [0.0, 0.0, 7.893706]], "positions": [[1.2429, 1.5191, -0.197343], [4.0049, 1.2429, 0.197343], [1.5191, 4.2811, -0.197343], [4.2811, 4.0049, 0.197343], [0.276199, 0.0, 1.973427], [2.485801, 2.762, 1.973427], [1.2429, 1.5191, 4.144196], [4.0049, 1.2429, 3.74951], [1.5191, 4.2811, 4.144196], [4.2811, 4.0049, 3.74951], [-0.276199, 0.0, 5.92028], [3.038199, 2.762, 5.92028], [0.0, 0.0, 0.0], [2.762, 2.762, 0.0], [0.0, 0.0, 3.946853], [2.762, 2.762, 3.946853], [2.762, 0.0, 1.973427], [0.0, 2.762, 1.973427], [2.762, 0.0, 5.92028], [0.0, 2.762, 5.92028]]}, "structure_after_relaxing_A": {"symbols": ["O", "O", "O", "O", "O", "O", "O", "O", "O", "O", "O", "O", "Sn", "Ti", "Ti", "Sn", "Sr", "Ca", "Sr", "Ca"], "cell": [[5.524, 0.0, 0.0], [0.0, 5.524, 0.0], [-0.016479, 0.011341, 7.927451]], "positions": [[1.162904, 1.655936, 7.575368], [3.892247, 1.202105, 0.175583], [1.615274, 4.333236, 7.751868], [4.344617, 3.879406, 0.352083], [0.296265, 0.218431, 2.02753], [2.358287, 2.709308, 1.937491], [1.100783, 1.596866, 4.313161], [3.954005, 1.136561, 3.802394], [1.553515, 4.39878, 4.125057], [4.406738, 3.938476, 3.61429], [5.211256, -0.207089, 5.899921], [3.149234, 2.826034, 5.98996], [0.0, -0.0, -0.0], [2.762, 2.762, -0.0], [-0.00824, 0.005671, 3.963725], [2.75376, 2.767671, 3.963725], [2.794627, -0.134964, 1.982093], [-0.006644, 2.599628, 1.98686], [2.712893, 0.146306, 5.945358], [-0.009835, 2.935714, 5.940591]]}}], "superlattice": {"thicknesses_A": {"KSbO₃": 21.9, "Sr₀.₅Ca₀.₅Sn₀.₅Ti₀.₅O₃": 25.8}, "atoms_held": [1, 3, 6, 8, 11, 14, 17, 20, 23, 26, 29, 31, 34, 36, 39, 42, 45, 48, 51, 53, 56, 59, 63, 66, 70, 73, 76, 79, 82, 85, 89, 92, 95, 98, 102, 105, 108, 111, 115, 118], "structure_before_relaxing_A": {"symbols": ["O", "O", "O", "O", "O", "O", "O", "O", "O", "O", "O", "O", "O", "O", "O", "O", "O", "O", "O", "O", "O", "O", "O", "O", "O", "O", "O", "O", "O", "O", "O", "O", "O", "Sb", "Sb", "Sb", "Sb", "Sb", "Sb", "Sb", "Sb", "Sb", "Sb", "Sb", "K", "K", "K", "K", "K", "K", "K", "K", "K", "K", "K", "O", "O", "O", "O", "O", "O", "O", "O", "O", "O", "O", "O", "O", "O", "O", "O", "O", "O", "O", "O", "O", "O", "O", "O", "O", "O", "O", "O", "O", "O", "O", "O", "O", "O", "O", "O", "O", "O", "O", "Sn", "Sn", "Sn", "Ti", "Ti", "Ti", "Ti", "Ti", "Ti", "Ti", "Sn", "Sn", "Sn", "Sr", "Sr", "Sr", "Ca", "Ca", "Ca", "Sr", "Sr", "Sr", "Sr", "Ca", "Ca", "Ca"], "cell": [[5.524, 0.0, 0.0], [0.0, 5.524, 0.0], [-0.053557, 0.034603, 47.693104]], "positions": [[1.254861, 1.488171, 47.689597], [1.308418, 1.452748, 7.970635], [1.308418, 1.451928, 15.944776], [4.070418, 1.307611, 7.977647], [4.070418, 1.306791, 15.951788], [1.400025, 4.250171, 47.689597], [1.453582, 4.214748, 7.970635], [1.453582, 4.213928, 15.944776], [4.215582, 4.069611, 7.977647], [4.215582, 4.068791, 15.951788], [0.004821, 5.523795, 1.993535], [0.004821, 5.522975, 9.967676], [0.004821, 5.522155, 17.941817], [2.757179, 2.761795, 1.993535], [2.757179, 2.760975, 9.967676], [2.757179, 2.760155, 17.941817], [1.453582, 1.308021, 3.990576], [1.453582, 1.307201, 11.964717], [1.453582, 1.306381, 19.938858], [4.215582, 1.453158, 3.983565], [4.215582, 1.452338, 11.957706], [4.215582, 1.451518, 19.931847], [1.308418, 4.070021, 3.990576], [1.308418, 4.069201, 11.964717], [1.308418, 4.068381, 19.938858], [4.070418, 4.215158, 3.983565], [4.070418, 4.214338, 11.957706], [4.070418, 4.213518, 19.931847], [-0.004821, 5.523385, 5.980606], [-0.004821, 5.522565, 13.954747], [2.766821, 2.761385, 5.980606], [2.766821, 2.760565, 13.954747], [2.766821, 2.759745, 21.928888], [0.0, 0.0, -0.0], [0.0, 5.52318, 7.974141], [0.0, 5.52236, 15.948282], [2.762, 2.76118, 7.974141], [2.762, 2.76036, 15.948282], [0.0, 5.52359, 3.987071], [0.0, 5.52277, 11.961212], [0.0, 5.52195, 19.935353], [2.762, 2.76159, 3.987071], [2.762, 2.76077, 11.961212], [2.762, 2.75995, 19.935353], [2.76215, 5.523795, 1.993535], [2.76215, 5.522975, 9.967676], [2.76215, 5.522155, 17.941817], [-0.00015, 2.761795, 1.993535], [-0.00015, 2.760975, 9.967676], [-0.00015, 2.760155, 17.941817], [2.76185, 5.523385, 5.980606], [2.76185, 5.522565, 13.954747], [0.00015, 2.761385, 5.980606], [0.00015, 2.760565, 13.954747], [0.00015, 2.759745, 21.928888], [1.175263, 1.645175, 23.558668], [1.158784, 1.656516, 31.486119], [1.142305, 1.667857, 39.41357], [3.888127, 1.202685, 24.086334], [3.871648, 1.214026, 32.013785], [3.855169, 1.225367, 39.941236], [3.892247, 1.202105, 0.175583], [1.627633, 4.322475, 23.735168], [1.611154, 4.333816, 31.662619], [1.594675, 4.345157, 39.59007], [4.340497, 3.879986, 24.262834], [4.324018, 3.891327, 32.190285], [4.307539, 3.902668, 40.117736], [4.344617, 3.879406, 0.352083], [0.292145, 0.219011, 25.938281], [0.275666, 0.230352, 33.865732], [0.259187, 0.241693, 41.793183], [2.354167, 2.709888, 25.848242], [2.337688, 2.721229, 33.775693], [2.321209, 2.73257, 41.703144], [1.096663, 1.597446, 28.223912], [1.080184, 1.608787, 36.151363], [1.063705, 1.620128, 44.078814], [3.949885, 1.137141, 27.713145], [3.933406, 1.148482, 35.640596], [3.916927, 1.159823, 43.568047], [1.549395, 4.39936, 28.035808], [1.532916, 4.410701, 35.963259], [1.516437, 4.422042, 43.89071], [4.402618, 3.939056, 27.525041], [4.386139, 3.950397, 35.452492], [4.36966, 3.961738, 43.379943], [5.223615, 5.30615, 21.883221], [5.207136, 5.317491, 29.810672], [5.190657, 5.328832, 37.738123], [5.174178, 5.340173, 45.665574], [3.145114, 2.826614, 29.900711], [3.128635, 2.837955, 37.828162], [3.112156, 2.849296, 45.755613], [-0.00412, 5.52458, 23.910751], [-0.020599, 5.535921, 31.838202], [-0.037078, 5.547262, 39.765653], [2.75788, 2.76258, 23.910751], [2.741401, 2.773921, 31.838202], [2.724922, 2.785262, 39.765653], [2.762, 2.762, 0.0], [-0.01236, 5.530251, 27.874476], [-0.028839, 5.541592, 35.801927], [-0.045318, 5.552933, 43.729378], [2.74964, 2.768251, 27.874476], [2.733161, 2.779592, 35.801927], [2.716682, 2.790933, 43.729378], [2.790507, 5.389616, 25.892844], [2.774028, 5.400957, 33.820295], [2.757549, 5.412298, 41.747746], [-0.010764, 2.600208, 25.897611], [-0.027243, 2.611549, 33.825062], [-0.043722, 2.62289, 41.752513], [2.725252, 0.135545, 21.928658], [2.708773, 0.146886, 29.856109], [2.692294, 0.158227, 37.78356], [2.675815, 0.169568, 45.711011], [-0.013955, 2.936294, 29.851342], [-0.030434, 2.947635, 37.778793], [-0.046913, 2.958976, 45.706244]]}, "structure_after_relaxing_A": {"symbols": ["O", "O", "O", "O", "O", "O", "O", "O", "O", "O", "O", "O", "O", "O", "O", "O", "O", "O", "O", "O", "O", "O", "O", "O", "O", "O", "O", "O", "O", "O", "O", "O", "O", "Sb", "Sb", "Sb", "Sb", "Sb", "Sb", "Sb", "Sb", "Sb", "Sb", "Sb", "K", "K", "K", "K", "K", "K", "K", "K", "K", "K", "K", "O", "O", "O", "O", "O", "O", "O", "O", "O", "O", "O", "O", "O", "O", "O", "O", "O", "O", "O", "O", "O", "O", "O", "O", "O", "O", "O", "O", "O", "O", "O", "O", "O", "O", "O", "O", "O", "O", "O", "Sn", "Sn", "Sn", "Ti", "Ti", "Ti", "Ti", "Ti", "Ti", "Ti", "Sn", "Sn", "Sn", "Sr", "Sr", "Sr", "Ca", "Ca", "Ca", "Sr", "Sr", "Sr", "Sr", "Ca", "Ca", "Ca"], "cell": [[5.524, 0.0, 0.0], [0.0, 5.524, 0.0], [-0.053557, 0.034603, 47.693104]], "positions": [[1.298493, 1.434034, 47.442781], [1.308418, 1.452748, 7.970635], [1.324564, 1.434185, 15.924244], [4.070418, 1.307611, 7.977647], [4.090289, 1.333283, 15.953145], [1.312, 4.149797, 47.552547], [1.453582, 4.214748, 7.970635], [1.427381, 4.194197, 15.927554], [4.215582, 4.069611, 7.977647], [4.188304, 4.09438, 15.961544], [0.076953, 5.561038, 1.99503], [0.004821, 5.522975, 9.967676], [0.035529, 5.532335, 17.920055], [2.711522, 2.726905, 1.981057], [2.757179, 2.760975, 9.967676], [2.712857, 2.751574, 17.931477], [1.439825, 1.322887, 4.020373], [1.453582, 1.307201, 11.964717], [1.52726, 1.220145, 20.021523], [4.204314, 1.432387, 3.96084], [4.215582, 1.452338, 11.957706], [4.256242, 1.498179, 19.883373], [1.329793, 4.089542, 3.987437], [1.308418, 4.069201, 11.964717], [1.259125, 4.033032, 19.967584], [4.096532, 4.198142, 3.93221], [4.070418, 4.214338, 11.957706], [3.968222, 4.310758, 19.882509], [-0.016268, 5.514443, 5.983931], [-0.004821, 5.522565, 13.954747], [2.783325, 2.770151, 5.975694], [2.766821, 2.760565, 13.954747], [2.849438, 2.786442, 21.871924], [-0.001155, 0.000912, 0.015965], [0.0, 5.52318, 7.974141], [-0.00195, 5.525531, 15.933271], [2.762, 2.76118, 7.974141], [2.755563, 2.762447, 15.93949], [0.008654, 5.525084, 3.991238], [-0.0, 5.52277, 11.961212], [-0.015498, 5.520417, 19.898793], [2.763408, 2.759124, 3.972603], [2.762, 2.76077, 11.961212], [2.761155, 2.765613, 19.923655], [2.77097, 5.530842, 1.971266], [2.76215, 5.522975, 9.967676], [2.75253, 5.532833, 17.901044], [0.005532, 2.765059, 1.966817], [-0.00015, 2.760975, 9.967676], [-0.008171, 2.769402, 17.915296], [2.766113, 5.521007, 5.970954], [2.76185, 5.522565, 13.954747], [0.002977, 2.760194, 5.970037], [0.00015, 2.760565, 13.954747], [-0.011619, 2.757637, 21.98915], [1.310407, 1.504326, 23.794674], [1.158784, 1.656516, 31.486119], [1.140013, 1.671828, 39.421395], [3.967075, 1.226981, 24.022207], [3.871648, 1.214026, 32.013785], [3.849447, 1.221044, 39.926002], [4.143915, 1.383462, -0.058849], [1.626898, 4.281163, 23.832392], [1.611154, 4.333816, 31.662619], [1.596966, 4.349876, 39.616184], [4.294226, 3.912196, 24.235303], [4.324018, 3.891327, 32.190285], [4.311482, 3.902914, 40.130503], [4.132015, 4.140287, 0.082177], [0.250996, 0.192601, 25.973697], [0.275666, 0.230352, 33.865732], [0.218758, 0.258427, 41.805442], [2.413933, 2.693382, 25.877685], [2.337688, 2.721229, 33.775693], [2.344409, 2.704292, 41.713502], [1.103935, 1.59873, 28.223933], [1.080184, 1.608787, 36.151363], [1.00681, 1.650691, 44.066497], [3.947334, 1.123601, 27.747373], [3.933406, 1.148482, 35.640596], [3.879807, 1.127542, 43.656437], [1.568729, 4.4012, 28.036238], [1.532916, 4.410701, 35.963259], [1.530145, 4.454065, 43.82667], [4.426529, 3.91521, 27.551783], [4.386139, 3.950397, 35.452492], [4.367563, 3.951554, 43.443447], [5.391999, 5.484955, 21.8537], [5.21357, 5.309733, 29.821315], [5.190657, 5.328832, 37.738123], [5.283523, 5.357302, 45.722401], [3.148613, 2.82861, 29.916967], [3.128635, 2.837955, 37.828162], [2.974359, 2.886351, 45.765663], [0.012269, 5.477515, 23.941365], [-0.020599, 5.535921, 31.838202], [-0.038407, 5.551661, 39.764874], [2.718293, 2.715525, 23.967959], [2.741401, 2.773921, 31.838202], [2.731592, 2.783182, 39.76878], [2.796694, 2.790323, 0.05175], [-0.010308, 5.52429, 27.88594], [-0.028839, 5.541592, 35.801927], [-0.032059, 5.549752, 43.72734], [2.764526, 2.76889, 27.900272], [2.733161, 2.779592, 35.801927], [2.694008, 2.776723, 43.746982], [2.79244, 5.414391, 25.888597], [2.774028, 5.400957, 33.820295], [2.765108, 5.420984, 41.758092], [0.001529, 2.596798, 25.892748], [-0.027243, 2.611549, 33.825062], [-0.029536, 2.645662, 41.784653], [2.760281, 0.018878, 21.989808], [2.711964, 0.144614, 29.863106], [2.692294, 0.158227, 37.78356], [2.69951, 0.071291, 45.752139], [-0.009767, 2.934557, 29.849391], [-0.030434, 2.947635, 37.778793], [-0.109091, 2.862888, 45.804207]]}}, "run_times": ["r²SCAN relaxation of a strained layer in the DFT code, 4 runs (20 atoms): 24 to 76 s each on 16 vCPUs (AMD EPYC).", "r²SCAN bands and permittivity of a strained layer in the DFT code, 2 runs (20 atoms): 67 to 87 s each on 16 vCPUs (AMD EPYC).", "r²SCAN, HSE06, dielectric-dependent hybrid and spin–orbit levels of a strained layer in the DFT code, 2 runs (20 atoms): 199 to 241 s each on 16 vCPUs (Intel Xeon).", "r²SCAN relaxation of the superlattice (120 atoms): 229 s on 16 vCPUs (AMD EPYC)."]}